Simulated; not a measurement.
{"formula": "FeSi", "space_group": "C2/m", "property": "magnetic ground state among collinear orders", "method": {"name": "r²SCAN", "program": "dft", "known_error": "On metals of V to Ni other than oxides and halides in our tests, it told rightly whether a magnet has a net moment or is an antiferromagnet in 82 of 96, made strong magnets' net moments 14% too large on average, and gave moments to 13 of 22 that have no magnetic order. Its competing phases and elements may have used any of our builds. Put on one zero, their energies agreed within 0.13 meV per atom in nine of ten, but about one magnetic run in fifty ended in another state."}, "notes": ["The moments are spins alone, and a site's is that within a sphere whose radius is about 0.4 of its atom's shortest bond.", "r²SCAN puts the magnetic metals Cr, Fe and Co too low in energy beside many of their compounds, so one that has been made can seem unstable, most of all where that element is among its competing phases.", "Plain r²SCAN's moments in the antiferromagnetic metals that we tested were about right where the measured ones are large, but 1 to 2 μB too high where those are about 2 μB or less. Plain r²SCAN also gives moments, small or large, to many metals that have no magnetic order."], "caution": "Some of these results are doubtful; see the notes after them.", "structure": {"cell": {"a": 8.219, "b": 2.847, "c": 3.935, "beta": 106.38}, "sites": [["Fe", "4i", 0.1205, 0, 0.3192], ["Si", "4i", 0.38, 0, 0.1722]], "relaxed_in": "r²SCAN", "starting_structure": "a calculated one from the Alexandria database"}, "values": {"magnetic_order": "antiferromagnetic", "kind_of_order_is_decided_in_this_method": true, "net_moment_μB_per_formula_unit": 0.0, "site_moments_μB": {"Fe": [1.65, -1.65], "Si": [0.03, -0.03]}, "list_of_orders": [{"order": "the ground state's order (spins opposed in none of the Fe–Fe pairs at 2.62 Å, all at 2.73 Å and none at 2.75 Å)", "energy_meV_per_magnetic_atom": -71}, {"order": "parallel spins (1.3 μB on Fe)", "energy_meV_per_magnetic_atom": 0}, {"order": "spins opposed in none of the Fe–Fe pairs at 2.62 Å, none at 2.73 Å and all at 2.75 Å", "energy_meV_per_magnetic_atom": 6.1}, {"order": "spins opposed in half of the Fe–Fe pairs at 2.62 Å, all at 2.73 Å and none at 2.75 Å (1.2 μB on Fe)", "energy_meV_per_magnetic_atom": 29}, {"order": "spins opposed in all of the Fe–Fe pairs at 2.62 Å, all at 2.73 Å and all at 2.75 Å (1.3 μB on Fe)", "energy_meV_per_magnetic_atom": 98}]}, "measured": ["Measured on Fe50Si50 (phase not stated): saturation moment per atom 0.1 μB (5 K, disordered alloy, per Fe atom, magnetisation measurements)."], "ground_state": {"method": "r²SCAN", "program": "dft", "energy_above_hull_meV_per_atom": 89}, "notes_on_the_results": {"notes": ["By their coarse meshes of k-points, the list's energies can be several meV off.", "The crystal lies 89 meV per atom above another structure of this formula, one from the Materials Project in space group P2_13.", "Spins are parallel out to 2.62 Å, and opposed in all of the Fe–Fe pairs at 2.73 Å and in none at 2.75 Å. The spins form (001) layers 1.4 to 2.4 Å apart, two up and two down.", "This is the lowest state found from 26 collinear starts. The list's distances and energies, per Fe, are from rougher runs with fewer k-points, on one structure close to the final one. With the two compared states relaxed and with the full k-points, this state lies 61 meV per Fe below parallel spins. The list leaves out further states, from +102 up."]}}